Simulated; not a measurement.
{"series": "surface segregation, as the face changes (dopant: Sn; its sublattice: Si sites; crystal: 4H-SiC; cover: H)", "what_changes": "the face", "about": "These values are gathered from the members' own records, and the series may have further members that aren't given here. A pair of members is compared in the methods that have both. The methods disagree on it if two put it in opposite orders, each by more than any stated margin, and it's otherwise too close to tell if one is within that margin. Signs are counted likewise. A percentage is null where the mean size is within the margin. Agreement between methods doesn't show that they're right.", "quantities": [{"quantity": "the segregation energy from a deep layer to the lowest site in the outermost layer of the atoms that it replaces, with any cover left in place, in eV", "methods_and_checks": ["Plane-wave PAW DFT on slabs in VASP 6.6.1, with no zero-point terms. The structures were relaxed with r²SCAN+rVV10, and any other method is a single point on those. This sort of step missed our check against measurements. Against 6 measured segregation enthalpies on Si(001) and Ge(001), r²SCAN+rVV10 was off by 0.29 eV on average (53% of their mean size), and too low in 4. On the same structures the error was 0.30 eV (53%) in HSE06-D3(BJ), 0.26 eV (47%) in rev-vdW-DF2, 0.28 eV (51%) in RPBE. Of 9 differences over 0.3 eV between those cases, r²SCAN+rVV10 had the right sign in 8, and was off by 0.39 eV (72%) on average. The references are all one laboratory's, from growth that may not have reached equilibrium, and no compound was checked. These checks, and any counts of repeated searches, are from calculations in our DFT code, another code. On our DFT code's structures for 81 cases, VASP's barriers and energies differed from that code's by a mean 0.016 eV in r²SCAN+rVV10 (1.4% of their mean size), by 0.009 eV or less in HSE06-D3(BJ) and RPBE (under 1%), and by 0.031 eV in rev-vdW-DF2 (3%). In the 38 quickest of 64 cases that were repeated whole, r²SCAN+rVV10's values differed by a median 0.013 eV (1%). But three of those searches ended with another path or site, and had values up to fourfold, or 1.5 eV, apart. RPBE has no dispersion term, so can put a state that dispersion binds, as it does a large adsorbed molecule, far too high. The methods' agreement is therefore also counted without it. "], "members": [{"member": "(000-1)", "r²SCAN+rVV10": -0.18, "HSE06-D3(BJ)": -0.16, "rev-vdW-DF2": -0.17, "RPBE": -0.16}, {"member": "(11-20)", "r²SCAN+rVV10": -0.77, "HSE06-D3(BJ)": -0.7, "rev-vdW-DF2": -0.8, "RPBE": -0.81}], "agreement": {"margin": 0.03, "all methods but RPBE": {"on_each_member's_sign": {"agree": 2, "disagree": 0}, "on_each_pair's_order": {"agree": 1, "disagree": 0}}, "all methods": {"on_each_member's_sign": {"agree": 2, "disagree": 0}, "on_each_pair's_order": {"agree": 1, "disagree": 0}}, "HSE06-D3(BJ) against r²SCAN+rVV10": {"on_each_member's_sign": {"agree": 2, "disagree": 0}, "on_each_pair's_order": {"agree": 1, "disagree": 0}, "mean_difference": 0.045, "mean_absolute_difference_as_percent_of_the_mean_size": 9.5, "mean_absolute_difference_in_changes_between_members_as_percent_of_their_mean_size": 8.5}, "rev-vdW-DF2 against r²SCAN+rVV10": {"on_each_member's_sign": {"agree": 2, "disagree": 0}, "on_each_pair's_order": {"agree": 1, "disagree": 0}, "mean_difference": -0.01, "mean_absolute_difference_as_percent_of_the_mean_size": 4.2, "mean_absolute_difference_in_changes_between_members_as_percent_of_their_mean_size": 6.8}, "RPBE against r²SCAN+rVV10": {"on_each_member's_sign": {"agree": 2, "disagree": 0}, "on_each_pair's_order": {"agree": 1, "disagree": 0}, "mean_difference": -0.01, "mean_absolute_difference_as_percent_of_the_mean_size": 6.3, "mean_absolute_difference_in_changes_between_members_as_percent_of_their_mean_size": 10.2}}}, {"quantity": "the segregation energy from a deep layer to the lowest site in the second outermost layer of the atoms that it replaces, with any cover left in place, in eV", "methods_and_checks": ["Plane-wave PAW DFT on slabs in VASP 6.6.1, with no zero-point terms. The structures were relaxed with r²SCAN+rVV10, and any other method is a single point on those. This sort of step missed our check against measurements. Against 6 measured segregation enthalpies on Si(001) and Ge(001), r²SCAN+rVV10 was off by 0.29 eV on average (53% of their mean size), and too low in 4. On the same structures the error was 0.30 eV (53%) in HSE06-D3(BJ), 0.26 eV (47%) in rev-vdW-DF2, 0.28 eV (51%) in RPBE. Of 9 differences over 0.3 eV between those cases, r²SCAN+rVV10 had the right sign in 8, and was off by 0.39 eV (72%) on average. The references are all one laboratory's, from growth that may not have reached equilibrium, and no compound was checked. These checks, and any counts of repeated searches, are from calculations in our DFT code, another code. On our DFT code's structures for 81 cases, VASP's barriers and energies differed from that code's by a mean 0.016 eV in r²SCAN+rVV10 (1.4% of their mean size), by 0.009 eV or less in HSE06-D3(BJ) and RPBE (under 1%), and by 0.031 eV in rev-vdW-DF2 (3%). In the 38 quickest of 64 cases that were repeated whole, r²SCAN+rVV10's values differed by a median 0.013 eV (1%). But three of those searches ended with another path or site, and had values up to fourfold, or 1.5 eV, apart. RPBE has no dispersion term, so can put a state that dispersion binds, as it does a large adsorbed molecule, far too high. The methods' agreement is therefore also counted without it. "], "members": [{"member": "(000-1)", "r²SCAN+rVV10": 0.0, "HSE06-D3(BJ)": 0.01, "rev-vdW-DF2": 0.01, "RPBE": 0.0}, {"member": "(11-20)", "r²SCAN+rVV10": -0.22, "HSE06-D3(BJ)": -0.19, "rev-vdW-DF2": -0.22, "RPBE": -0.22}], "agreement": {"margin": 0.03, "all methods but RPBE": {"on_each_member's_sign": {"agree": 1, "disagree": 0, "too_close_to_tell": 1}, "on_each_pair's_order": {"agree": 1, "disagree": 0}}, "all methods": {"on_each_member's_sign": {"agree": 1, "disagree": 0, "too_close_to_tell": 1}, "on_each_pair's_order": {"agree": 1, "disagree": 0}}, "HSE06-D3(BJ) against r²SCAN+rVV10": {"on_each_member's_sign": {"agree": 1, "disagree": 0, "too_close_to_tell": 1}, "on_each_pair's_order": {"agree": 1, "disagree": 0}, "mean_difference": 0.02, "mean_absolute_difference_as_percent_of_the_mean_size": 18.2, "mean_absolute_difference_in_changes_between_members_as_percent_of_their_mean_size": 9.1}, "rev-vdW-DF2 against r²SCAN+rVV10": {"on_each_member's_sign": {"agree": 1, "disagree": 0, "too_close_to_tell": 1}, "on_each_pair's_order": {"agree": 1, "disagree": 0}, "mean_difference": 0.005, "mean_absolute_difference_as_percent_of_the_mean_size": 4.5, "mean_absolute_difference_in_changes_between_members_as_percent_of_their_mean_size": 4.5}, "RPBE against r²SCAN+rVV10": {"on_each_member's_sign": {"agree": 1, "disagree": 0, "too_close_to_tell": 1}, "on_each_pair's_order": {"agree": 1, "disagree": 0}, "mean_difference": 0.0, "mean_absolute_difference_as_percent_of_the_mean_size": 0.0, "mean_absolute_difference_in_changes_between_members_as_percent_of_their_mean_size": 0.0}}}]}